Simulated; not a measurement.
{"formula": "Ni4Pt3", "space_group": "I4/mmm", "property": "band gap", "method": {"name": "HSE06, without phonons or spin–orbit coupling", "program": "dft", "known_error": "In our tests HSE06 closed several narrow gaps, of up to 0.3 eV, and an optical one of 0.75 eV. A zero can also be false where the real crystal has a lower symmetry."}, "notes": ["The remaining notes are on the crystal's structure and ground state.", "r²SCAN can give a metal moments that are too large, or that the real one lacks, and can choose the wrong order."], "caution": "The crystal's structure or ground state is in some doubt; see the notes after the results.", "values": {"band_gap_eV": 0.0}, "structure": {"cell": {"a": 2.697, "c": 24.522}, "sites": [["Ni", "4e", 0, 0, 0.1348], ["Ni", "4e", 0, 0, 0.4265], ["Pt", "2a", 0, 0, 0], ["Pt", "4e", 0, 0, 0.293]], "relaxed_in": "r²SCAN", "starting_structure": "a calculated one from the Alexandria database"}, "ground_state": {"method": "r²SCAN", "program": "dft", "energy_above_hull_meV_per_atom": 59, "band_gap_eV": 0.0, "band_gap_with_spin_orbit_eV": 0.0, "magnetic_order": "ferromagnetic", "kind_of_order_is_decided_in_this_method": false}, "notes_on_the_results": {"notes": ["Neither spin has a gap at the Fermi level in HSE06.", "The remaining notes are on the crystal's structure and ground state.", "Another structure of this formula, one from Alexandria in space group Immm, lies 53 meV per atom below the crystal.", "The magnetic order is undecided, since the lowest states are too close to rank with confidence."]}, "run_times": {"this_property": ["HSE06 single point with band energies (7 atoms, 200 k-points, bands at 8 k-points, spin-polarised): 5.0 min on 16 vCPUs (AMD EPYC).", "HSE06 single point (7 atoms, 200 k-points, spin-polarised): 1.7 min on 16 vCPUs (AMD EPYC).", "Together these used 1.8 vCPU-hours."]}}